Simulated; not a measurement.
{"formula": "AgPSe2", "space_group": "P2_12_12_1", "property": "orbital make-up of the electronic states", "method": {"name": "r²SCAN+rVV10, with Löwdin's projections of the states", "program": "our DFT code", "known_error": "In our tests on 61 crystals, our DFT code and VASP agreed within 0.05 eV on a centre and 1 point on a share nine times in ten, but another choice of orbitals often changes a share by 10 to 60% of itself, and typically moves a centre by 0.1 eV, or by 0.3 for an early metal's d and 0.7 for a metal's p."}, "notes": ["Our DFT code projects the states on free atoms' orbitals, made orthogonal by Löwdin's method, and our own script averages over energy, so counts and shares are approximate.", "A shell's centre is the mean energy of the middle 80% of its filled states, over all its element's atoms, and its marks are the means around their 10% and 90% points. Its count includes its share of the bonds, so a formally empty shell has one too.", "Energies are from the valence-band top, and states are counted down to −12 eV, or −17 for P 3p and Se 4p. A shell may have gaps between its marks, so its centre is a mean and needn't be a level. Weight in a distant band can pull a mark far out, and the centre too.", "The shares of the highest filled and the lowest empty state are means over any states that are degenerate with them. Those within 0.3 eV can differ, since a flatter band nearby can outweigh that state.", "The rest of the states lies in shells that aren't named, such as most elements' outer s, or in no orbital, as between the atoms. Most metals' empty p shells aren't projected on, so their neighbours' counts and shares take in part of that weight.", "These states are calculated without spin–orbit coupling, which would split Se 4p.", "The remaining notes are on the crystal's structure and ground state.", "r²SCAN+rVV10 puts Cu's and Ag's filled d levels too high, so such a compound's gap is typically 0.6 to 1.1 eV too narrow, and can close."], "caution": "The crystal's structure or ground state is in some doubt; see the notes after the results.", "values": {"filled_shells": {"Ag 4d": {"electrons_per_atom": 9.9, "centre_eV": -3.52, "lower_mark_eV": -4.6, "upper_mark_eV": -2.1}, "P 3p": {"electrons_per_atom": 3.0, "centre_eV": null, "lower_mark_eV": null, "upper_mark_eV": -1.4}, "Se 4p": {"electrons_per_atom": 4.4, "centre_eV": -3.29, "lower_mark_eV": -6.9, "upper_mark_eV": -0.8}}, "shares_within_0.3_eV_of_the_valence_band_top_percent": {"Se 4p": 61, "Ag 4d": 14, "P 3p": 14, "the rest": 11}, "shares_within_0.3_eV_of_the_conduction_band_bottom_percent": {"P 3p": 41, "Se 4p": 35, "Ag 4d": 1, "the rest": 23}, "shares_of_the_highest_filled_state_percent": {"Se 4p": 59, "P 3p": 16, "Ag 4d": 12, "the rest": 12}, "shares_of_the_lowest_empty_state_percent": {"P 3p": 42, "Se 4p": 30, "Ag 4d": 1, "the rest": 27}}, "structure": {"cell": {"a": 4.744, "b": 6.946, "c": 12.394}, "sites": [["Ag", "4a", 0.0852, 0.0732, 0.3229], ["P", "4a", -0.0296, 0.8025, 0.6015], ["Se", "4a", 0.1618, 0.047, 1.0067], ["Se", "4a", 0.1666, 0.632, 0.7378]], "relaxed_in": "r²SCAN+rVV10", "starting_structure": "a calculated one from the Alexandria database"}, "ground_state": {"method": "r²SCAN+rVV10", "program": "our DFT code", "energy_above_hull_meV_per_atom": 117, "magnetic_order": "none"}, "notes_on_the_results": {"notes": ["Part of P 3p lies far down, among the s bands, which pull its lower mark down to −11.9 eV, and can pull its centre too, which comes out at −4.70 eV, so neither is given as a value.", "The remaining notes are on the crystal's structure and ground state.", "The crystal's relaxation moved far from the starting structure."]}, "run_times": {"this_property": ["Our DFT code, r²SCAN+rVV10 single point with density of states (16 atoms, 72 k-points, 480-point k-mesh for the density of states): 70 s on 16 vCPUs (AMD EPYC)."]}}